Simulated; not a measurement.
{"formula": "SrHgBr4", "space_group": "I4_1/a", "property": "spin–orbit splittings at the band edges", "method": {"name": "r²SCAN with spin–orbit coupling", "program": "dft", "known_error": "In our tests on 11 semiconductors with no atom heavier than tellurium, r²SCAN's split-off energies were typically 5% under the measured ones (in Carrier and Wei, arXiv:cond-mat/0403409), while its gaps are usually too narrow, and its spin splittings have had only one test against measurement (Sakano et al., arXiv:1205.3005)."}, "notes": ["The bands, and so the gap, were made self-consistent with spin–orbit coupling, with no atom moved.", "The crystal has an inversion, which with time reversal keeps every level twofold, so no band's spins are split.", "The remaining notes are on the crystal's structure and ground state.", "The gap of a halide in r²SCAN+rVV10 is typically 25 to 35% too narrow, by our tests.", "With spin–orbit coupling a gap in r²SCAN+rVV10 is usually too narrow, so it needn't be nearer the real one than the gap without."], "values": {"r²SCAN_gap_without_the_coupling_eV": 2.65, "r²SCAN_gap_with_the_coupling_eV": 2.51, "valence_top_at": "Γ", "conduction_bottom_at": "Γ", "valence_spin_splitting_meV": 0, "valence_spin_splitting_coefficient_α_eV_Å": 0, "conduction_spin_splitting_meV": 0, "conduction_spin_splitting_coefficient_α_eV_Å": 0}, "structure": {"origin_choice": 2, "cell": {"a": 7.097, "c": 15.172}, "sites": [["Sr", "4a", 0, 0.25, 0.125], ["Hg", "4b", 0, 0.25, 0.625], ["Br", "16f", 0.1783, 0.019, 0.2868]], "relaxed_in": "r²SCAN+rVV10", "starting_structure": "a calculated one, made by putting other elements into a structure from the Materials Project or the Crystallography Open Database and relaxing it with the learned potential PET-OMat"}, "ground_state": {"method": "r²SCAN+rVV10", "program": "dft", "energy_above_hull_meV_per_atom": 22, "magnetic_order": "none"}, "notes_on_the_results": {"notes": ["Without the coupling, neither edge is a threefold level that lies clear of the other bands, so no split-off energy is given."]}, "run_times": {"this_property": ["r²SCAN single point, 2 runs (12 atoms): 14 s (32 k-points) and 30 s (128 k-points) on 4 vCPUs (Intel Xeon).", "r²SCAN single point with band energies, 2 runs (12 atoms, 32 k-points): 17 s (bands at 13 k-points) and 29 s (bands at 24 k-points) on 4 vCPUs (Intel Xeon).", "r²SCAN+SOC single point with band energies (12 atoms, 32 k-points, with a search for the band edges over many further k-points): 21 s on 16 vCPUs (Intel Xeon).", "Together these used 12 vCPU-minutes."]}}